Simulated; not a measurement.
{"formula": "In2SnTeO8", "space_group": "Cmmm", "property": "dielectric response", "method": {"name": "r²SCAN perturbation theory, at 0 K", "program": "dft", "known_error": "In our tests against measurements, in r²SCAN, electronic permittivities of main-group and closed-shell compounds were typically 4% too high (65 crystals), and static ones under 20 were 4% off (85, mostly measured at room temperature)."}, "notes": ["In our tests on crystals that have gaps under 1.5 eV and no Pb or Bi, the electronic permittivity was up to 40% off.", "The indices and the reflectance, at normal incidence, hold well below the gap and above the vibrations, and the polarisability is by Clausius and Mossotti's relation. A single permittivity is a mean over directions, and the single index and the reflectance follow from the mean electronic permittivity. The principal indices are listed lowest first, and the birefringence is their spread.", "Tensors have x along a and y in the plane of a and b, and a Born tensor is that of the atom at its site's listed position, with a row for each direction of the field. An element's sites are numbered in the structure's order.", "The listed frequencies are harmonic, at Γ and transverse, with each degenerate set given once. Stability away from Γ wasn't calculated.", "The values leave out spin–orbit coupling.", "The remaining notes are on the crystal's structure and ground state.", "The gap of an oxide of Zn, Cd, In or tetravalent Sn in r²SCAN is often half the real one."], "caution": "Some of these results are doubtful; see the notes after them.", "structure": {"cell": {"a": 6.654, "b": 6.955, "c": 6.425}, "sites": [["In", "4k", 0, 0, 0.2501], ["Sn", "2b", 0.5, 0, 0], ["Te", "2c", 0.5, 0, 0.5], ["O", "4g", 0.2028, 0, 0], ["O", "4h", 0.2121, 0, 0.5], ["O", "8n", 0, 0.3172, 0.2696]], "relaxed_in": "r²SCAN", "starting_structure": "a calculated one from the Alexandria database"}, "values": {"static_permittivity": 11.8, "electronic_permittivity": 4.18, "ionic_permittivity": 7.66, "refractive_index": 2.04, "principal_refractive_indices": [1.966, 2.061, 2.104], "birefringence": 0.138, "reflectance_below_the_gap": 0.118, "electronic_polarisability_Å3_per_formula_unit": 18.3, "static_permittivity_tensor": [[11.0, 0, 0], [0, 13.6, 0], [0, 0, 10.9]], "electronic_permittivity_tensor": [[4.25, 0, 0], [0, 3.87, 0], [0, 0, 4.43]], "born_charges_e": [{"site": "In", "mean": 3.58, "tensor": [[3.53, 0, 0], [0, 3.73, 0], [0, 0, 3.47]]}, {"site": "Sn", "mean": 4.16, "tensor": [[4.27, 0, 0], [0, 2.94, 0], [0, 0, 5.26]]}, {"site": "Te", "mean": 5.14, "tensor": [[5.61, 0, 0], [0, 4.11, 0], [0, 0, 5.71]]}, {"site": "O1", "mean": -2.05, "tensor": [[-2.76, 0, 0], [0, -1.26, 0], [0, 0, -2.12]]}, {"site": "O2", "mean": -2.08, "tensor": [[-3.14, 0, 0], [0, -1.21, 0], [0, 0, -1.88]]}, {"site": "O3", "mean": -2.05, "tensor": [[-1.28, 0, 0], [0, -2.39, -0.24], [0, -0.2, -2.48]]}], "infrared_active_frequencies_cm-1": [128, 142, 182, 200, 206, 229, 278, 290, 352, 438, 481, 524, 587, 590, 637, 662, 673], "permittivity_that_each_adds": [0.39, 0.14, 2.15, 0.64, 0.06, 0.63, 0.14, 0.4, 0.42, 1.59, 0.14, 0.01, 0.37, 0.0, 0.05, 0.51, 0.03], "other_optical_frequencies_cm-1": [96, 110, 131, 234, 263, 282, 293, 378, 400, 450, 549, 558, 560, 634, 727, 759], "highest_polar_longitudinal_frequency_cm-1": 798}, "ground_state": {"method": "r²SCAN", "program": "dft", "energy_above_hull_meV_per_atom": 49, "magnetic_order": "none"}, "notes_on_the_results": {"notes": ["The least direct gap is only 1.36 eV in r²SCAN, whose gaps are usually too narrow, so the electronic permittivity and the figures that grow with it may be too large. In our tests r²SCAN's ε∞ was 7% above measurement in GaAs, but 29% in Cu₂O, whose band edge has d states.", "Of the 7.66 that the ions add to the mean permittivity, 2.15 comes from the vibration at 182 cm⁻¹ (kinetic energy 56% O and 39% In), 1.59 from that at 438 cm⁻¹ (74% O and 18% Te) and 0.64 from that at 200 cm⁻¹ (34% Te, 29% O, 22% Sn and 14% In). The lowest vibration that adds 0.1 or more is at 128 cm⁻¹ (65% Sn and 27% Te), and adds 0.39. The polar vibrations' mean frequency, weighted by what each adds and taken over inverse squares, is 229 cm⁻¹.", "The lowest optical vibration's kinetic energy is 100% O, and the highest one's 100% O.", "The structure's symmetry forbids piezoelectricity."]}, "run_times": {"this_property": ["r²SCAN DFPT Γ-point phonons, permittivity and Born charges with their ground state (12 atoms, 150 k-points, further k-points of its own for the field's response): 2.3 min on 16 vCPUs (Intel Xeon)."]}}